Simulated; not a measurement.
{"material": "amorphous Si₀.₈Hf₀.₂O₂ on 4H-SiC", "family": "amorphous insulators on GaN and silicon carbide", "design": {"channel": "4H-SiC", "host": "Si", "guest": "Hf", "share": 0.2, "nitrogen": 0}, "what": "one cell of amorphous Si₀.₈Hf₀.₂O₂", "formula": "Hf7O70Si28", "method": "Quenched from the melt with the learned potential PET-MAD, which also gave the vibrations, and relaxed with its cell in r²SCAN (our DFT code). The gap with vibrations is from one snapshot, so its difference from the gap at rest is noisy. A gap is at Γ. It passes over one filled level for every 20 anions, and up to as many empty ones that are spread over fewer than ten atoms. The optical permittivity is from r²SCAN in VASP.", "check_against_measurements": {"summary": "Barriers for holes were compared with 18 photoemission values from three groups, mostly of simple oxides on GaN. A change of insulator within one group's values was 0.63 eV off, against 1.03 eV for predicting no change, but among the metal oxides alone it was hardly better than predicting no change. Barriers for electrons failed the same check (1.6 eV off, no better than no change), and oxynitrides, the interface's own dipole and the other properties are unchecked.", "properties": {"barrier for holes": {"bar": "missed, with an error in a change of 0.63 eV, where 0.5 was allowed and predicting no change gives 1.03", "least_change_taken_as_resolved": "0.65 eV"}}, "failed": {"barrier for electrons": "an error in a change of 1.63 eV, against a bar of 0.50 and 1.60 for predicting no change"}}, "known_limit": "Against 12 measured cases on GaN and SiC, ten of this method's conduction edges were within about 0.8 eV, as often high as low. MgO's was about 3 eV too low, and that of an oxide of Al and Ti 1.5 eV too high. So a change in the barrier for electrons between insulators was no better than predicting none.", "caveats": ["By our own rule, a cell is partly crystallised if its cations' strongest Bragg peak is over half a perfect crystal's. Glassy ones have 0.15 to 0.4 of it, and some lie between.", "The hybrid's gaps of these glasses can miss those of real films by about 2 eV either way. Silica's is 9.9 eV against a measured 8.9 (Afanas'ev and Stesmans, 2000), and MgO's barriers on GaN are 2.3 eV for holes and 0.1 for electrons, against a measured 1.2 and 2.8 (Supardan and colleagues, 2019)."], "quench_ps": 13.8, "partly_crystallised": false, "density_g_cm3": 3.266, "optical_permittivity_zz": 2.364, "gap_ev": {"r2scan": 5.84, "hse06": 6.98, "dielectric_dependent_pbe0": 8.987, "dielectric_dependent_pbe0_with_vibrations": 9.747}, "cations": {"Hf": {"anions_around": 5.0, "median_bond_angstrom": 1.994}, "Si": {"anions_around": 4.0, "median_bond_angstrom": 1.621}}, "largest_force_left_ev_angstrom": 0.02, "structure_from_learned_potential": {"lattice_angstrom": [[11.746, 0.0, 0.0], [0.0, 11.746, 0.0], [0.0, 0.0, 11.746]], "sites_fractional": [["O", 0.1219, 0.3254, 0.7664], ["O", 0.057, 0.1758, 0.3799], ["O", 0.0345, 0.3042, 0.9896], ["O", 0.3382, 0.8191, 0.79], ["O", 0.9312, 0.2869, 0.52], ["O", 0.6146, 0.4694, 0.4669], ["Si", 0.4888, 0.418, 0.4934], ["Si", 0.9121, 0.4148, 0.4665], ["Si", 0.7331, 0.6586, 0.2742], ["Si", 0.4591, 0.0097, 0.993], ["Si", 0.0826, 0.7096, 0.9425], ["Hf", 0.0636, 0.6645, 0.4737], ["Si", 0.7188, 0.0808, 0.3354], ["O", 0.183, 0.0261, 0.4831], ["O", 0.1875, 0.2292, 0.5617], ["O", 0.9004, 0.9709, 0.8785], ["Si", 0.3535, 0.2294, 0.8771], ["O", 0.8376, 0.1537, 0.7343], ["O", 0.4473, 0.0005, 0.6932], ["Si", 0.4591, 0.8892, 0.7723], ["O", 0.8233, 0.7475, 0.216], ["O", 0.3253, 0.2299, 0.7358], ["Si", 0.9431, 0.1651, 0.4562], ["Hf", 0.2947, 0.674, 0.0686], ["O", 0.0185, 0.4996, 0.4478], ["O", 0.6749, 0.6299, 0.6181], ["O", 0.3461, 0.6067, 0.7161], ["O", 0.7645, 0.6325, 0.4077], ["O", 0.7555, 0.5392, 0.2056], ["O", 0.0365, 0.9769, 0.061], ["Si", 0.8998, 0.2816, 0.0142], ["Si", 0.9131, 0.0099, 0.0092], ["O", 0.8352, 0.1324, 0.3803], ["Si", 0.6494, 0.7662, 0.6411], ["O", 0.8209, 0.9324, 0.0799], ["O", 0.2282, 0.9392, 0.2464], ["O", 0.2141, 0.6343, 0.5335], ["O", 0.4435, 0.353, 0.3787], ["Si", 0.7178, 0.2187, 0.737], ["O", 0.4565, 0.1884, 0.2306], ["O", 0.0604, 0.8389, 0.4657], ["O", 0.7358, 0.3559, 0.7198], ["O", 0.4352, 0.1422, 0.4616], ["Si", 0.112, 0.2558, 0.8877], ["O", 0.1987, 0.5536, 0.1321], ["O", 0.6124, 0.8195, 0.5214], ["O", 0.9734, 0.667, 0.611], ["Hf", 0.9671, 0.0483, 0.7501], ["O", 0.8194, 0.5519, 0.8116], ["O", 0.9825, 0.4994, 0.2072], ["Hf", 0.4753, 0.1572, 0.6202], ["O", 0.9923, 0.7544, 0.8537], ["O", 0.6161, 0.7303, 0.2782], ["Si", 0.3232, 0.686, 0.8237], ["O", 0.6777, 0.1628, 0.2339], ["O", 0.823, 0.4781, 0.5506], ["O", 0.8438, 0.3444, 0.9068], ["O", 0.5461, 0.791, 0.7274], ["O", 0.0748, 0.1313, 0.8449], ["O", 0.6439, 0.2122, 0.8587], ["Si", 0.3044, 0.5525, 0.5966], ["O", 0.0749, 0.7025, 0.247], ["O", 0.8798, 0.1452, 0.0231], ["O", 0.3928, 0.1065, 0.9199], ["O", 0.4122, 0.5317, 0.5152], ["O", 0.4805, 0.3298, 0.5972], ["Si", 0.4047, 0.2227, 0.354], ["Si", 0.2191, 0.3062, 0.6702], ["Si", 0.7148, 0.5518, 0.5107], ["Si", 0.7635, 0.4297, 0.8339], ["O", 0.4511, 0.3226, 0.8965], ["O", 0.4463, 0.9285, 0.3034], ["Hf", 0.0904, 0.8745, 0.1854], ["Si", 0.857, 0.4437, 0.219], ["O", 0.5062, 0.922, 0.8995], ["Si", 0.0672, 0.5933, 0.1586], ["O", 0.9682, 0.0568, 0.5434], ["Si", 0.8344, 0.8839, 0.207], ["O", 0.0723, 0.9345, 0.6727], ["O", 0.6279, 0.0382, 0.4248], ["O", 0.2504, 0.4298, 0.6261], ["Hf", 0.5886, 0.8762, 0.3696], ["O", 0.1606, 0.7851, 0.0369], ["O", 0.2674, 0.2059, 0.3475], ["Si", 0.3539, 0.8974, 0.2094], ["O", 0.7326, 0.9463, 0.28], ["O", 0.3752, 0.9457, 0.081], ["O", 0.638, 0.1622, 0.6417], ["O", 0.3533, 0.7589, 0.1944], ["O", 0.9516, 0.9201, 0.2659], ["O", 0.0163, 0.6271, 0.0317], ["Si", 0.076, 0.9542, 0.5372], ["O", 0.5578, 0.0661, 0.0704], ["O", 0.1938, 0.6553, 0.8765], ["O", 0.2387, 0.2622, 0.9415], ["Si", 0.5843, 0.3137, 0.9336], ["Si", 0.5689, 0.1774, 0.1514], ["Hf", 0.8818, 0.6918, 0.7434], ["O", 0.5887, 0.2853, 0.0687], ["O", 0.6446, 0.4349, 0.9072], ["O", 0.7688, 0.8073, 0.6981], ["O", 0.3975, 0.6567, 0.9372], ["O", 0.8493, 0.3899, 0.3449], ["O", 0.8506, 0.3423, 0.1271], ["Si", 0.1797, 0.1585, 0.4413]]}, "structure_after_r2scan": {"lattice_angstrom": [[12.157, 0.065, 0.087], [0.065, 11.425, 0.063], [0.087, 0.063, 11.554]], "sites_fractional": [["O", 0.137, 0.3499, 0.7641], ["O", 0.0542, 0.1821, 0.3763], ["O", 0.0349, 0.3229, 0.9815], ["O", 0.3455, 0.8128, 0.7943], ["O", 0.9258, 0.2834, 0.525], ["O", 0.6169, 0.4618, 0.4586], ["Si", 0.4924, 0.4215, 0.4923], ["Si", 0.9061, 0.4144, 0.4696], ["Si", 0.7348, 0.663, 0.2718], ["Si", 0.458, 0.0113, 0.001], ["Si", 0.0864, 0.7092, 0.9504], ["Hf", 0.0676, 0.6588, 0.4673], ["Si", 0.7178, 0.0909, 0.3328], ["O", 0.1764, 0.0249, 0.4777], ["O", 0.1739, 0.2252, 0.5666], ["O", 0.9194, 0.9682, 0.8773], ["Si", 0.3526, 0.2353, 0.8761], ["O", 0.8301, 0.1437, 0.7364], ["O", 0.4493, 0.9996, 0.6999], ["Si", 0.4622, 0.8844, 0.7794], ["O", 0.8293, 0.7508, 0.2213], ["O", 0.325, 0.2303, 0.7327], ["Si", 0.9406, 0.1651, 0.4505], ["Hf", 0.2906, 0.6588, 0.0715], ["O", 0.0127, 0.4945, 0.4497], ["O", 0.6572, 0.6215, 0.6159], ["O", 0.3317, 0.599, 0.713], ["O", 0.7577, 0.6342, 0.4077], ["O", 0.7589, 0.5415, 0.2014], ["O", 0.0428, 0.9707, 0.0668], ["Si", 0.9066, 0.2877, 0.0084], ["Si", 0.9269, 0.0083, 0.01], ["O", 0.8334, 0.1369, 0.3768], ["Si", 0.6491, 0.7617, 0.6418], ["O", 0.8309, 0.9369, 0.0803], ["O", 0.2279, 0.9301, 0.2554], ["O", 0.2177, 0.6323, 0.5182], ["O", 0.4383, 0.3567, 0.3813], ["Si", 0.714, 0.2118, 0.7351], ["O", 0.4553, 0.1877, 0.2357], ["O", 0.0615, 0.8373, 0.4546], ["O", 0.7343, 0.3519, 0.7151], ["O", 0.4247, 0.1404, 0.4679], ["Si", 0.1164, 0.2717, 0.8827], ["O", 0.1935, 0.5415, 0.1434], ["O", 0.6151, 0.8245, 0.5218], ["O", 0.981, 0.6678, 0.6108], ["Hf", 0.9702, 0.0559, 0.745], ["O", 0.8197, 0.5532, 0.8045], ["O", 0.98, 0.4918, 0.2131], ["Hf", 0.48, 0.1566, 0.6223], ["O", 0.0002, 0.7508, 0.8576], ["O", 0.6223, 0.7386, 0.2704], ["Si", 0.3229, 0.6767, 0.8259], ["O", 0.6752, 0.1752, 0.2298], ["O", 0.8181, 0.4807, 0.5527], ["O", 0.8423, 0.3432, 0.9012], ["O", 0.5518, 0.7888, 0.7339], ["O", 0.0733, 0.15, 0.8314], ["O", 0.6369, 0.2107, 0.8569], ["Si", 0.3084, 0.5535, 0.584], ["O", 0.0721, 0.6925, 0.2626], ["O", 0.899, 0.1475, 0.0198], ["O", 0.3952, 0.1124, 0.9262], ["O", 0.4232, 0.5434, 0.5131], ["O", 0.4874, 0.3326, 0.6004], ["Si", 0.3982, 0.2241, 0.3581], ["Si", 0.2233, 0.3081, 0.6639], ["Si", 0.7087, 0.5478, 0.5091], ["Si", 0.7618, 0.4294, 0.8281], ["O", 0.4491, 0.3299, 0.8879], ["O", 0.4408, 0.9164, 0.313], ["Hf", 0.0903, 0.8712, 0.2009], ["Si", 0.8559, 0.4428, 0.2194], ["O", 0.5023, 0.9174, 0.9092], ["Si", 0.0669, 0.5844, 0.1677], ["O", 0.966, 0.0524, 0.5371], ["Si", 0.8388, 0.8907, 0.2115], ["O", 0.0688, 0.9311, 0.6703], ["O", 0.6223, 0.0509, 0.4186], ["O", 0.2646, 0.4211, 0.5967], ["Hf", 0.5883, 0.8824, 0.3683], ["O", 0.1607, 0.7793, 0.0511], ["O", 0.2645, 0.2122, 0.3502], ["Si", 0.3511, 0.89, 0.2171], ["O", 0.735, 0.9532, 0.2804], ["O", 0.3736, 0.952, 0.0918], ["O", 0.6385, 0.1542, 0.6388], ["O", 0.3513, 0.7493, 0.1926], ["O", 0.9504, 0.9273, 0.2722], ["O", 0.02, 0.6242, 0.04], ["Si", 0.0734, 0.9513, 0.5325], ["O", 0.5567, 0.065, 0.0757], ["O", 0.1979, 0.6546, 0.887], ["O", 0.2381, 0.2667, 0.9399], ["Si", 0.578, 0.3185, 0.9278], ["Si", 0.5645, 0.182, 0.1535], ["Hf", 0.8908, 0.695, 0.7443], ["O", 0.5742, 0.2926, 0.0662], ["O", 0.645, 0.4381, 0.9014], ["O", 0.7689, 0.7969, 0.6918], ["O", 0.3929, 0.6357, 0.938], ["O", 0.8445, 0.3882, 0.3479], ["O", 0.8524, 0.3423, 0.124], ["Si", 0.1729, 0.1622, 0.4395]]}, "run_times": ["r²SCAN and HSE06 on the channel's crystal in our DFT code (8 atoms): 8 s on 16 vCPUs (Intel Xeon).", "melt, quench and vibrations of the glass with PET-MAD, 6 runs (105 atoms): 878 to 936 s each on 4 vCPUs (Intel Xeon).", "r²SCAN relaxation of the glass in our DFT code, 6 runs (105 atoms): 92 to 231 s each on 16 vCPUs (AMD EPYC, Intel Xeon).", "levels of the glass in our DFT code, once with HSE06 and twice with dielectric-dependent PBE0, 6 runs (105 atoms): 227 to 608 s each on 16 vCPUs (AMD EPYC, Intel Xeon).", "melt and quench of the insulator on the channel with PET-MAD, 10 runs (285 atoms): 729 to 2,213 s each on 16 vCPUs (AMD EPYC, Intel Xeon).", "r²SCAN relaxation of the stack in our DFT code, 10 runs (381 atoms): 164 to 324 s each on 16 vCPUs (AMD EPYC, Intel Xeon)."]}